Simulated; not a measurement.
{"formula": "LiH3As2O7", "space_group": "C2/m", "property": "dielectric response", "method": {"name": "r²SCAN perturbation theory, at 0 K", "program": "dft"}, "notes": ["Any group that turns in the real crystal, and would add to the static permittivity, is held here in one orientation.", "The indices and the reflectance, at normal incidence, hold well below the gap and above the vibrations, and the polarisability is by Clausius and Mossotti's relation. A single permittivity is a mean over directions, and the single index and the reflectance follow from the mean electronic permittivity. The principal indices are listed lowest first, and the birefringence is their spread.", "Tensors have x along a and y in the plane of a and b, and a Born tensor is that of the atom at its site's listed position, with a row for each direction of the field. An element's sites are numbered in the structure's order.", "The listed frequencies are harmonic, at Γ and transverse, with each degenerate set given once. Stability away from Γ wasn't calculated.", "The remaining notes are on the crystal's structure and ground state.", "The gap in r²SCAN is typically 20 to 30% too narrow, by our tests."], "caution": "Some of these results are doubtful; see the notes after them.", "values": {"static_permittivity": 6.01, "electronic_permittivity": 2.73, "ionic_permittivity": 3.28, "refractive_index": 1.65, "principal_refractive_indices": [1.633, 1.64, 1.683], "birefringence": 0.05, "reflectance_below_the_gap": 0.06, "electronic_polarisability_Å3_per_formula_unit": 11.6, "static_permittivity_tensor": [[6.47, 0, 0.22], [0, 5.22, 0], [0.22, 0, 6.34]], "electronic_permittivity_tensor": [[2.75, 0, 0.08], [0, 2.69, 0], [0.08, 0, 2.75]], "born_charges_e": [{"site": "Li", "mean": 1.21, "tensor": [[1.28, 0, -0.07], [0, 1.17, 0], [0.04, 0, 1.18]]}, {"site": "H1", "mean": 0.86, "tensor": [[1.83, 0, -0.43], [0, 0.27, 0], [-0.94, 0, 0.49]]}, {"site": "H2", "mean": 0.62, "tensor": [[0.47, -0.29, 0.25], [-0.25, 0.8, -0.39], [0.15, -0.31, 0.6]]}, {"site": "As1", "mean": 3.95, "tensor": [[3.63, 0, 0.76], [0, 3.99, 0], [0.67, 0, 4.24]]}, {"site": "As2", "mean": 3.32, "tensor": [[3.28, 0, 0.15], [0, 2.93, 0], [0.44, 0, 3.74]]}, {"site": "O1", "mean": -1.46, "tensor": [[-2.04, 0, -0.05], [0, -1.23, 0], [-0.13, 0, -1.12]]}, {"site": "O2", "mean": -1.61, "tensor": [[-1.75, 0, 0.26], [0, -1.09, 0], [0.6, 0, -2.0]]}, {"site": "O3", "mean": -1.66, "tensor": [[-2.03, 0, 0.18], [0, -1.53, 0], [0.37, 0, -1.43]]}, {"site": "O4", "mean": -1.36, "tensor": [[-1.3, 0.49, -0.07], [0.47, -1.58, 0.03], [-0.04, -0.01, -1.21]]}, {"site": "O5", "mean": -1.56, "tensor": [[-1.27, -0.3, -0.58], [-0.29, -1.47, -0.33], [-0.64, -0.34, -1.93]]}], "infrared_active_frequencies_cm-1": [135, 186, 192, 204, 213, 230, 232, 264, 294, 317, 318, 349, 378, 386, 405, 457, 467, 499, 530, 557, 561, 592, 629, 674, 680, 748, 797, 804, 941, 963, 1165, 1168, 1263, 2722, 3523, 3553], "permittivity_that_each_adds": [0.26, 0.04, 0.0, 0.16, 0.14, 0.01, 0.13, 0.01, 0.23, 0.44, 0.14, 0.15, 0.02, 0.0, 0.22, 0.28, 0.13, 0.05, 0.07, 0.05, 0.12, 0.06, 0.01, 0.08, 0.09, 0.04, 0.08, 0.05, 0.05, 0.04, 0.01, 0.01, 0.02, 0.08, 0.02, 0.01], "other_optical_frequencies_cm-1": [50, 67, 108, 132, 196, 199, 232, 238, 258, 269, 283, 286, 307, 340, 352, 360, 372, 405, 445, 466, 523, 542, 569, 592, 674, 683, 687, 727, 771, 777, 805, 961, 972, 1155, 1157, 1270, 2764, 3511, 3550], "highest_polar_longitudinal_frequency_cm-1": 3580}, "structure": {"cell": {"a": 11.465, "b": 9.175, "c": 5.62, "beta": 115.52}, "sites": [["Li", "4g", 0, 0.1512, 0], ["H", "4i", 0.3121, 0, 0.6743], ["H", "8j", 0.1309, 0.1522, 0.5058], ["As", "4h", 0, 0.3472, 0.5], ["As", "4i", 0.2707, 0, 0.0443], ["O", "4i", 0.1336, 0, 0.0674], ["O", "4i", 0.2325, 0, 0.7106], ["O", "4i", 0.4233, 0, 0.5902], ["O", "8j", 0.0747, 0.2197, 0.3709], ["O", "8j", 0.1368, 0.346, 0.8389]], "relaxed_in": "r²SCAN", "starting_structure": "a measured one from the Crystallography Open Database"}, "ground_state": {"method": "r²SCAN", "program": "dft", "energy_above_hull_meV_per_atom": 0, "magnetic_order": "none"}, "notes_on_the_results": {"notes": ["Of the 3.28 that the ions add to the mean permittivity, 0.44 comes from the vibration at 317 cm⁻¹ (kinetic energy 66% O, 16% As and 11% Li) and 0.28 from that at 457 cm⁻¹ (51% O and 32% As). The lowest vibration that adds 0.1 or more is at 135 cm⁻¹ (67% O and 31% As), and adds 0.26. The polar vibrations' mean frequency, weighted by what each adds and taken over inverse squares, is 286 cm⁻¹.", "The lowest optical vibration's kinetic energy is 54% O and 44% As, and the highest one's 94% H.", "A proton lies in a short hydrogen bond, which harmonic vibrations describe poorly.", "The structure's symmetry forbids piezoelectricity."], "on_the_method": {"known_error": "In our tests against measurements, in r²SCAN, electronic permittivities of main-group and closed-shell compounds were typically 4% too high (65 crystals), and static ones under 20 were 4% off (85, mostly measured at room temperature), but no tested crystal was molecular or hydrogen-bonded."}}, "run_times": {"this_property": ["r²SCAN DFPT Γ-point phonons, permittivity and Born charges with their ground state (26 atoms, 36 k-points, further k-points of its own for the field's response): 42 s on 16 vCPUs (AMD EPYC)."]}}